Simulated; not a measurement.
{"subject": "A step of wet etching: the Ga–P bond of Ga(OH)₂(H₂O)–PH₂, attacked in water by HF, with 6 further water molecules", "context": "The cluster is a free molecule that stands for one site of GaP, with no lattice to hold it. A metal starts with at most four neighbours here, fewer than it has in many solids, and so may react far more easily than its film. Its levels include its uptake of water, which is taken to be fast, so they aren't like for like with a nonmetal's. It can take up only the case's own few waters, which it shares with any second metal, so it may still have too few. The etchant is met in dilute HF. Clusters and etchants are crossed systematically, so this needn't be a workable etch, and one step's rate isn't a film's etch rate.", "cluster_smiles": "[OH][Ga:1]([OH])(<-[OH2])[PH2:2]", "etchant_smiles": "[FH:3]", "numbered_atoms": "1 is the centre, 2 leaves it, and 3 or an atom like it attacks. Protons on N, O, S and halogens are free to move, so the names are of the starting forms.", "total_charge": 0, "method": {"search": "A learned potential (OrbMol-v2), with a correction for the solvent that we fitted to DFT, searched at random for the complexes, intermediates and saddles, with protons passing directly or by way of the other molecules. It kept only paths on which the named etchant breaks the named bond, though a water may bind the centre too, and which leave the cluster's other bonds whole. So an attack by another of the molecules, on another bond or on a capping group may be faster. Most of that search ran on a quicker network that we taught to copy the potential, which then refined the lowest. A second search tried more of the waters on each metal, and other ways of sharing them and their protons, at the minima and saddles of the likelier paths, and a third did so again at those that then seemed to decide the barrier. DFT converged those that seemed clearly lower, and ωB97M-V chose among them. B3LYP-D4 binds each of a metal's ligands about 10 kJ/mol more weakly than ωB97M-V. That, and its liking for H₃O⁺, were then allowed for in choosing those forms, the paths and the side wells. All structures are closed shells, so no path by way of radicals, or of the solid's own electrons and holes, was searched.", "structures_and_vibrations": "B3LYP-D4 in PySCF, in a C-PCM continuum of water with SMD's radii (but at least 2 Å for metals), then converged the lowest candidates, followed each saddle downhill to both its ends by relaxations in short steps, and gave the vibrations, by differences of its forces. Its basis is def2-SVP on H to F, and def2-TZVP on heavier atoms without the main groups' f functions, with diffuse functions on N, chalcogens and halogens. Every structure, vibration and energy here is from DFT or beyond. ", "energies": "Final energies are single points by PySCF, in the def2-TZVPD basis with density fitting, in SMD's continuum of water at 25 °C, with SMD18's radii for Br and I and at least 2 Å for each metal. Elements past Kr have def2's scalar-relativistic core potentials, and there is no other relativity, no spin–orbit coupling and no counterpoise correction. The second continuum is C-PCM, with 1.2 times the van der Waals radii (1.32 Å for H, and at least 2.4 Å for metals) and no surface tensions. The values in a vacuum are on the same structures. There most ions with two or more negative charges don't bind their last electrons, which only the basis holds in. CCSD(T) is a composite estimate of its basis limit in a vacuum, with ωB97M-V's solvation energy added: Hartree–Fock in quadruple zeta, MP2's correlation extrapolated from triple and quadruple zeta (both by PySCF), and Psi4's DLPNO-CCSD(T) less its local MP2 in triple zeta, with its normal cut-offs, but for a tight one on pairs and looser ones on triples. The bases are jun-cc-pV(n+d)Z for H, B to F and Al to Cl, cc-pwCVnZ for the d block, and aug-cc-pwCVnZ less its highest diffuse shell for the heavier p block, with core potentials from Cu on. The d block's outer cores and the heavier p block's d shells are correlated, and other cores are frozen. On 14 small reactions of ours, the local approximation was 0.014 eV (0.6% of their mean size) from canonical CCSD(T) on average, and at most 0.04 eV (3%), and bound every complex a little too weakly.", "charges_and_bond_orders": "Charges, Wiberg's bond orders (both in intrinsic atomic orbitals) and frontier levels are ωB97M-V's in SMD. Atoms are numbered by their lines in that point's own structure, and angles are in degrees.", "free_energies": "A free energy adds to each method's energy the zero-point and thermal terms of a rigid rotor and harmonic oscillator, with Grimme's free-rotor entropy for soft modes, at 1 mol/L. Each state is the lowest arrangement that was found for it, with no symmetry number or entropy of conformers, so values are for one bond. Changes of conformer and of hydrogen bonds, the moves of protons away from an intermediate's centre or within the reactants' and products' complexes, and a metal's uptake of water are all taken to be fast.", "barriers_and_rates": "The barrier is the largest rise in free energy along the path, from the separate reactants, their complex, or any intermediate that is reached before that rise's top. B3LYP-D4, with estimated thermal terms, judges which minima off the path are so reached. But where such a minimum seemed deep enough to raise the barrier, and its way in lay within about 30 kJ/mol of that top, ωB97M-V at 25 °C settles it for all methods. Every method's barrier is along the path that is lowest by ωB97M-V, which needn't be its own lowest. Rates are Eyring's, with no tunnelling or recrossing. The continuum is that of pure water at 25 °C at every temperature, which is a rough stand-in for a hot or concentrated bath, and its own entropy is counted in the energy. Bringing molecules together costs a gas's entropy here, so a barrier from the separate reactants probably grows too fast with temperature, by roughly 15 kJ/mol in 100 K, and these rates give no reliable activation energy."}, "known_errors": "These calculations missed their check against measurements, in every method. On 31 measured rates of molecules in water, ωB97M-V's barriers are 13 kJ/mol (17%) off on average, which is over a hundredfold in rate. It orders 49 of 53 clearly different pairs of molecules' rates rightly, but its differences are about as far off as the measured ones are large. Against 19 etch rates of Si, Ge and their compounds, each taken as one site's barrier, it's 27 kJ/mol (30%) off, and orders only 16 of 21 clear pairs rightly, so it doesn't predict selectivities. Its 22 activation energies are 30 kJ/mol (51%) too low on average. No molecule tested an oxidation, fluoride's attack on Si, or any bond of Si or Ge but Si–O, and nothing tested HfO₂, ZrO₂, a low-k film or any III–V compound but AlN. For metals, ωB97M-V's barriers are 15 kJ/mol (29%) too low on average for eight exchanges on dissolved Al and Ga. Against nine etch rates of metals' oxides they are 44 (54%) too low, and order only 8 of 14 clear pairs rightly. In our own tests, three new searches in place of the one, with an earlier and less thorough way of following them up, moved 102 barriers by 4 kJ/mol (6%) on average, 13 of them by over 10, and by at most 26. Converging and vibrating the structures again in a triple-zeta basis on every atom moved 21 smaller cases' barriers by 1.2 kJ/mol (1.4%) on average, and by at most 4. The forces leave out the grid's response. Adding it, on a finer grid, moved 34 structures' free energies by 0.3 kJ/mol on average (0.4% of a typical barrier), and by at most 3.", "separate_reactants": {"about": "The zero of every level is the cluster alone at 1 mol/L, and the etchant together with its waters at 1 mol/L, each in the continuum. Its metal has taken up no more water there, so the other levels include any that it then binds.", "cluster": {"centre": "Ga2", "centre's_charge": 1.12, "centre's_neighbours": [{"atoms": "Ga2–P5", "group": "PH₂, which leaves", "length_ang": 2.334, "bond_order": 0.93, "charge": -0.23}, {"atoms": "Ga2–O1", "group": "OH", "length_ang": 1.851, "bond_order": 0.69, "charge": -0.94, "hydrogen_bonds_accepted": 0, "angle_from_the_leaving_atom": 122}, {"atoms": "Ga2–O3", "group": "OH", "length_ang": 1.849, "bond_order": 0.69, "charge": -0.94, "hydrogen_bonds_accepted": 0, "angle_from_the_leaving_atom": 123}, {"atoms": "Ga2–O4", "group": "OH₂", "length_ang": 2.085, "bond_order": 0.33, "charge": -0.68, "hydrogen_bonds_accepted": 0, "angle_from_the_leaving_atom": 106}], "highest_filled_eV": -9.185, "lowest_empty_eV": 0.52}, "etchant_with_its_waters": {"molecules": "HF + 6 H₂O", "highest_filled_eV": -11.589}}, "mechanism": "binding first: the metal takes a new group, beside its waters or in place of one, and the bond breaks afterwards", "lowest_path_found": [{"point": "the reactants' complex", "molecules": "GaH₇PO₃⁺ + F⁻ + 6 H₂O", "free_energy_at_25_C_kJ_per_mol": {"ωB97M-V": -16.8, "PBE0-D3(BJ)": -25.9, "r²SCAN-D4": -29.6, "LC-ωPBE-D3(BJ)": -16.7, "ωB97M-V in C-PCM": -23.3}, "energy_without_thermal_terms_by_ωB97M-V_kJ_per_mol": -96.8, "centre": "Ga2", "centre's_charge": 1.12, "centre's_neighbours": [{"atoms": "Ga2–P5", "group": "PH₂, which leaves", "length_ang": 2.324, "bond_order": 0.98, "charge": -0.19}, {"atoms": "Ga2–O1", "group": "OH₂", "length_ang": 1.938, "bond_order": 0.48, "charge": -0.73, "hydrogen_bonds_accepted": 0, "angle_from_the_leaving_atom": 111}, {"atoms": "Ga2–O3", "group": "OH", "length_ang": 1.856, "bond_order": 0.66, "charge": -0.88, "hydrogen_bonds_accepted": 1, "angle_from_the_leaving_atom": 127}, {"atoms": "Ga2–O4", "group": "OH₂", "length_ang": 1.948, "bond_order": 0.47, "charge": -0.73, "hydrogen_bonds_accepted": 0, "angle_from_the_leaving_atom": 109}]}, {"point": "saddle 1", "what": "Between the two ends of its descents, Ga2–F6 forms.", "unstable_mode_per_cm": "80i", "that_mode_mostly_changes": ["Ga2–F6"], "free_energy_at_25_C_kJ_per_mol": {"ωB97M-V": 5.3, "PBE0-D3(BJ)": 8.9, "r²SCAN-D4": -1.6, "LC-ωPBE-D3(BJ)": 10.6, "ωB97M-V in C-PCM": 2.0}, "energy_without_thermal_terms_by_ωB97M-V_kJ_per_mol": -65.2, "centre": "Ga2", "centre's_charge": 1.09, "centre's_neighbours": [{"atoms": "Ga2–P5", "group": "PH₂, which leaves", "length_ang": 2.327, "bond_order": 0.97, "charge": -0.2}, {"atoms": "Ga2–O1", "group": "OH₂", "length_ang": 1.952, "bond_order": 0.47, "charge": -0.7, "hydrogen_bonds_accepted": 0, "angle_from_the_leaving_atom": 123}, {"atoms": "Ga2–O3", "group": "OH", "length_ang": 1.899, "bond_order": 0.59, "charge": -0.89, "hydrogen_bonds_accepted": 1, "angle_from_the_leaving_atom": 110}, {"atoms": "Ga2–O4", "group": "OH₂", "length_ang": 1.964, "bond_order": 0.45, "charge": -0.71, "hydrogen_bonds_accepted": 0, "angle_from_the_leaving_atom": 121}, {"atoms": "Ga2–F6", "group": "F", "length_ang": 2.456, "bond_order": 0.18, "charge": -0.63, "hydrogen_bonds_accepted": 3, "angle_from_the_leaving_atom": 80}], "other_imaginary_modes_counted_as_real_per_cm": ["14i"]}, {"point": "intermediate 1", "what": "an intermediate with the bond whole, and a new group other than water on the metal", "molecules": "GaH₅PO₂F + 7 H₂O", "free_energy_at_25_C_kJ_per_mol": {"ωB97M-V": -30.9, "PBE0-D3(BJ)": -34.5, "r²SCAN-D4": -37.6, "LC-ωPBE-D3(BJ)": -25.3, "ωB97M-V in C-PCM": -39.7}, "energy_without_thermal_terms_by_ωB97M-V_kJ_per_mol": -108.0, "centre": "Ga2", "centre's_charge": 1.14, "centre's_neighbours": [{"atoms": "Ga2–P5", "group": "PH₂, which leaves", "length_ang": 2.328, "bond_order": 0.97, "charge": -0.2}, {"atoms": "Ga2–O3", "group": "OH", "length_ang": 1.873, "bond_order": 0.61, "charge": -0.85, "hydrogen_bonds_accepted": 2, "angle_from_the_leaving_atom": 122}, {"atoms": "Ga2–O4", "group": "OH₂", "length_ang": 1.946, "bond_order": 0.47, "charge": -0.73, "hydrogen_bonds_accepted": 0, "angle_from_the_leaving_atom": 111}, {"atoms": "Ga2–F6", "group": "F", "length_ang": 1.86, "bond_order": 0.52, "charge": -0.61, "hydrogen_bonds_accepted": 1, "angle_from_the_leaving_atom": 114}]}, {"point": "saddle 2", "what": "Between the two ends of its descents, H21 moves from O12 to P5 and H30 moves from O10 to O12.", "unstable_mode_per_cm": "1083i", "that_mode_mostly_changes": ["O12–H21", "P5–H21"], "free_energy_at_25_C_kJ_per_mol": {"ωB97M-V": 41.0, "PBE0-D3(BJ)": 27.5, "r²SCAN-D4": 20.2, "LC-ωPBE-D3(BJ)": 31.3, "ωB97M-V in C-PCM": 37.6}, "energy_without_thermal_terms_by_ωB97M-V_kJ_per_mol": -27.7, "centre": "Ga2", "centre's_charge": 1.2, "centre's_neighbours": [{"atoms": "Ga2–P5", "group": "PH₃, which leaves", "length_ang": 2.354, "bond_order": 0.79, "charge": 0.04}, {"atoms": "Ga2–O3", "group": "OH", "length_ang": 1.855, "bond_order": 0.66, "charge": -0.89, "hydrogen_bonds_accepted": 1, "angle_from_the_leaving_atom": 117}, {"atoms": "Ga2–O4", "group": "OH", "length_ang": 1.864, "bond_order": 0.62, "charge": -0.85, "hydrogen_bonds_accepted": 2, "angle_from_the_leaving_atom": 111}, {"atoms": "Ga2–F6", "group": "F", "length_ang": 1.861, "bond_order": 0.52, "charge": -0.61, "hydrogen_bonds_accepted": 1, "angle_from_the_leaving_atom": 104}], "other_changing_bonds": [{"atoms": "P5–H21", "length_ang": 1.632, "bond_order": 0.61}, {"atoms": "O12–H21", "length_ang": 1.32, "bond_order": 0.33}]}, {"point": "intermediate 2", "what": "an intermediate with the bond whole, and a new group other than water on the metal", "molecules": "GaH₇PO₃F + 6 H₂O", "free_energy_at_25_C_kJ_per_mol": {"ωB97M-V": -19.0, "PBE0-D3(BJ)": -9.2, "r²SCAN-D4": -24.0, "LC-ωPBE-D3(BJ)": -14.2, "ωB97M-V in C-PCM": -25.7}, "energy_without_thermal_terms_by_ωB97M-V_kJ_per_mol": -89.3, "centre": "Ga2", "centre's_charge": 1.25, "centre's_neighbours": [{"atoms": "Ga2–P5", "group": "PH₃, which leaves", "length_ang": 2.695, "bond_order": 0.43, "charge": 0.22}, {"atoms": "Ga2–O1", "group": "OH", "length_ang": 1.855, "bond_order": 0.65, "charge": -0.89, "hydrogen_bonds_accepted": 1, "angle_from_the_leaving_atom": 92}, {"atoms": "Ga2–O3", "group": "OH₂", "length_ang": 2.008, "bond_order": 0.41, "charge": -0.72, "hydrogen_bonds_accepted": 0, "angle_from_the_leaving_atom": 174}, {"atoms": "Ga2–O4", "group": "OH", "length_ang": 1.846, "bond_order": 0.69, "charge": -0.93, "hydrogen_bonds_accepted": 0, "angle_from_the_leaving_atom": 85}, {"atoms": "Ga2–F6", "group": "F", "length_ang": 1.883, "bond_order": 0.45, "charge": -0.59, "hydrogen_bonds_accepted": 2, "angle_from_the_leaving_atom": 82}]}, {"point": "saddle 3", "what": "Between the two ends of its descents, Ga2–P5 breaks.", "unstable_mode_per_cm": "59i", "that_mode_mostly_changes": ["Ga2–P5"], "free_energy_at_25_C_kJ_per_mol": {"ωB97M-V": -21.4, "PBE0-D3(BJ)": -9.8, "r²SCAN-D4": -23.6, "LC-ωPBE-D3(BJ)": -13.9, "ωB97M-V in C-PCM": -27.5}, "energy_without_thermal_terms_by_ωB97M-V_kJ_per_mol": -90.1, "note": "By ωB97M-V, with the thermal terms, it lies under a neighbouring minimum, and so is no barrier from that side.", "centre": "Ga2", "centre's_charge": 1.31, "centre's_neighbours": [{"atoms": "Ga2–P5", "group": "PH₃, which leaves", "length_ang": 3.003, "bond_order": 0.27, "charge": 0.15}, {"atoms": "Ga2–O1", "group": "OH", "length_ang": 1.84, "bond_order": 0.67, "charge": -0.88, "hydrogen_bonds_accepted": 1, "angle_from_the_leaving_atom": 88}, {"atoms": "Ga2–O3", "group": "OH₂", "length_ang": 1.965, "bond_order": 0.45, "charge": -0.72, "hydrogen_bonds_accepted": 0, "angle_from_the_leaving_atom": 174}, {"atoms": "Ga2–O4", "group": "OH", "length_ang": 1.834, "bond_order": 0.71, "charge": -0.93, "hydrogen_bonds_accepted": 0, "angle_from_the_leaving_atom": 79}, {"atoms": "Ga2–F6", "group": "F", "length_ang": 1.867, "bond_order": 0.47, "charge": -0.59, "hydrogen_bonds_accepted": 2, "angle_from_the_leaving_atom": 77}]}, {"point": "the products' complex", "molecules": "GaH₄O₃F + H₃P + 6 H₂O", "free_energy_at_25_C_kJ_per_mol": {"ωB97M-V": -32.3, "PBE0-D3(BJ)": -27.4, "r²SCAN-D4": -36.4, "LC-ωPBE-D3(BJ)": -29.7, "ωB97M-V in C-PCM": -36.4}, "energy_without_thermal_terms_by_ωB97M-V_kJ_per_mol": -95.2, "centre": "Ga2", "centre's_charge": 1.43, "centre's_neighbours": [{"atoms": "Ga2–P5", "group": "PH₃, which leaves", "length_ang": 4.262, "bond_order": 0, "charge": 0.05}, {"atoms": "Ga2–O1", "group": "OH", "length_ang": 1.835, "bond_order": 0.67, "charge": -0.88, "hydrogen_bonds_accepted": 1}, {"atoms": "Ga2–O3", "group": "OH₂", "length_ang": 1.919, "bond_order": 0.48, "charge": -0.74, "hydrogen_bonds_accepted": 0}, {"atoms": "Ga2–O4", "group": "OH", "length_ang": 1.835, "bond_order": 0.69, "charge": -0.88, "hydrogen_bonds_accepted": 1}, {"atoms": "Ga2–F6", "group": "F", "length_ang": 1.837, "bond_order": 0.54, "charge": -0.61, "hydrogen_bonds_accepted": 1}]}], "barrier": {"at_25_C_kJ_per_mol": {"ωB97M-V": 71.9, "PBE0-D3(BJ)": 62.0, "r²SCAN-D4": 57.9, "LC-ωPBE-D3(BJ)": 56.6, "ωB97M-V in C-PCM": 77.3}, "range_over_the_methods_kJ_per_mol": 20.7, "that_range_as_percent_of_ωB97M-V's_barrier": 29, "by_ωB97M-V_it_runs": "from intermediate 1 to saddle 2", "its_parts_by_ωB97M-V_kJ_per_mol": {"energy_in_a_vacuum": 101.7, "the_continuum": -21.4, "zero_point_energy": -11.4, "thermal_enthalpy": -1.7, "minus_T_times_entropy": 4.7}, "the_same_rise_by_the_structures'_B3LYP-D4_kJ_per_mol": 63.5}, "rates": [{"celsius": 25, "barrier_by_ωB97M-V_kJ_per_mol": 71.9, "log10_of_the_rate_per_second_with_1_mol_per_L_of_etchant": {"ωB97M-V": 0.2, "PBE0-D3(BJ)": 1.9, "r²SCAN-D4": 2.7, "LC-ωPBE-D3(BJ)": 2.9, "ωB97M-V in C-PCM": -0.7}}, {"celsius": 80, "barrier_by_ωB97M-V_kJ_per_mol": 72.4, "log10_of_the_rate_per_second_with_1_mol_per_L_of_etchant": {"ωB97M-V": 2.2, "PBE0-D3(BJ)": 3.6, "r²SCAN-D4": 4.2, "LC-ωPBE-D3(BJ)": 4.4, "ωB97M-V in C-PCM": 1.4}}], "another_path": {"mechanism": "binding first: the metal takes a new group, beside its waters or in place of one, and the bond breaks afterwards", "points": ["the reactants' complex", {"point": "saddle 4", "what": "Between the two ends of its descents, H19 moves from F6 to P5.", "unstable_mode_per_cm": "700i", "that_mode_mostly_changes": ["F6–H19", "P5–H19"], "free_energy_at_25_C_kJ_per_mol": {"ωB97M-V": 44.8, "PBE0-D3(BJ)": 30.1, "r²SCAN-D4": 22.9, "LC-ωPBE-D3(BJ)": 32.4, "ωB97M-V in C-PCM": 41.8}, "energy_without_thermal_terms_by_ωB97M-V_kJ_per_mol": -17.3, "centre": "Ga2", "centre's_charge": 1.17, "centre's_neighbours": [{"atoms": "Ga2–P5", "group": "PH₃, which leaves", "length_ang": 2.361, "bond_order": 0.79, "charge": 0.07}, {"atoms": "Ga2–O1", "group": "OH", "length_ang": 1.847, "bond_order": 0.68, "charge": -0.87, "hydrogen_bonds_accepted": 1, "angle_from_the_leaving_atom": 118}, {"atoms": "Ga2–O3", "group": "OH", "length_ang": 1.85, "bond_order": 0.66, "charge": -0.9, "hydrogen_bonds_accepted": 1, "angle_from_the_leaving_atom": 112}, {"atoms": "Ga2–O4", "group": "OH₂", "length_ang": 1.949, "bond_order": 0.46, "charge": -0.73, "hydrogen_bonds_accepted": 0, "angle_from_the_leaving_atom": 106}], "other_changing_bonds": [{"atoms": "P5–H19", "length_ang": 1.598, "bond_order": 0.65}, {"atoms": "F6–H19", "length_ang": 1.275, "bond_order": 0.28}]}, {"point": "intermediate 3", "what": "an intermediate with the bond whole, and no new group other than water on the metal", "molecules": "GaH₉PO₄⁺ + F⁻ + 5 H₂O", "free_energy_at_25_C_kJ_per_mol": {"ωB97M-V": -1.9, "PBE0-D3(BJ)": 1.5, "r²SCAN-D4": -12.8, "LC-ωPBE-D3(BJ)": -3.2, "ωB97M-V in C-PCM": -7.5}, "energy_without_thermal_terms_by_ωB97M-V_kJ_per_mol": -75.5, "centre": "Ga2", "centre's_charge": 1.24, "centre's_neighbours": [{"atoms": "Ga2–P5", "group": "PH₃, which leaves", "length_ang": 2.651, "bond_order": 0.45, "charge": 0.24}, {"atoms": "Ga2–O1", "group": "OH₂", "length_ang": 1.945, "bond_order": 0.46, "charge": -0.73, "hydrogen_bonds_accepted": 0, "angle_from_the_leaving_atom": 84}, {"atoms": "Ga2–O3", "group": "OH", "length_ang": 1.867, "bond_order": 0.62, "charge": -0.89, "hydrogen_bonds_accepted": 1, "angle_from_the_leaving_atom": 85}, {"atoms": "Ga2–O4", "group": "OH", "length_ang": 1.846, "bond_order": 0.7, "charge": -0.93, "hydrogen_bonds_accepted": 0, "angle_from_the_leaving_atom": 88}, {"atoms": "Ga2–O12", "group": "OH₂", "length_ang": 2.029, "bond_order": 0.39, "charge": -0.72, "hydrogen_bonds_accepted": 0, "angle_from_the_leaving_atom": 176}]}, {"point": "saddle 5", "what": "Between the two ends of its descents, Ga2–F6 forms.", "unstable_mode_per_cm": "116i", "that_mode_mostly_changes": ["Ga2–F6"], "free_energy_at_25_C_kJ_per_mol": {"ωB97M-V": 40.6, "PBE0-D3(BJ)": 38.8, "r²SCAN-D4": 27.8, "LC-ωPBE-D3(BJ)": 32.8, "ωB97M-V in C-PCM": 38.0}, "energy_without_thermal_terms_by_ωB97M-V_kJ_per_mol": -34.6, "centre": "Ga2", "centre's_charge": 1.19, "centre's_neighbours": [{"atoms": "Ga2–P5", "group": "PH₃, which leaves", "length_ang": 2.449, "bond_order": 0.65, "charge": 0.31}, {"atoms": "Ga2–O1", "group": "OH", "length_ang": 1.839, "bond_order": 0.68, "charge": -0.89, "hydrogen_bonds_accepted": 1, "angle_from_the_leaving_atom": 99}, {"atoms": "Ga2–O3", "group": "OH₂", "length_ang": 1.938, "bond_order": 0.47, "charge": -0.73, "hydrogen_bonds_accepted": 0, "angle_from_the_leaving_atom": 97}, {"atoms": "Ga2–O4", "group": "OH", "length_ang": 1.829, "bond_order": 0.74, "charge": -0.93, "hydrogen_bonds_accepted": 0, "angle_from_the_leaving_atom": 103}, {"atoms": "Ga2–F6", "group": "F", "length_ang": 2.691, "bond_order": 0.13, "charge": -0.68, "hydrogen_bonds_accepted": 3, "angle_from_the_leaving_atom": 173}], "other_imaginary_modes_counted_as_real_per_cm": ["33i"]}, "intermediate 2", "saddle 3", "the products' complex"], "barrier_at_25_C_kJ_per_mol": {"ωB97M-V": 75.8, "PBE0-D3(BJ)": 73.3, "r²SCAN-D4": 65.4, "LC-ωPBE-D3(BJ)": 58.0, "ωB97M-V in C-PCM": 81.5}}, "net_reaction": {"about": "That bond's reaction with the neutral reagent, between separate molecules in the continuum with no explicit water, each at 1 mol/L but for water, which is pure. Against eight measured equilibria, ωB97M-V's net reactions are 28 kJ/mol (109%) too favourable for the four in which HF replaces a borate's OH, and 6 (47%) off on average for the rest. Against the NBS tables (Wagman et al., J. Phys. Chem. Ref. Data 11, Suppl. 2, 1982), ωB97M-V in SMD hydrates a lone HF 14 kJ/mol (43%) too weakly, and a water 4 kJ/mol (16%) too strongly, which by itself makes the side with HF too high.", "smiles": "F + [OH][Ga]([OH])(<-[OH2])[PH2] >> P + [OH][Ga]([OH])(<-[OH2])[F]", "free_energy_at_25_C_kJ_per_mol": {"ωB97M-V": -60.4, "PBE0-D3(BJ)": -49.2, "r²SCAN-D4": -60.1, "LC-ωPBE-D3(BJ)": -59.2, "CCSD(T)": -55.8, "ωB97M-V in C-PCM": -59.9}, "energy_without_thermal_terms_by_ωB97M-V_kJ_per_mol": -50.4}, "starts_in_the_search": 9746, "series": ["Ga(OH)₂(H₂O) bound to an element of group V, in which what changes is the group that leaves", "M(OH)₂(H₂O)–PH₂, in which what changes is the element M", "Ga(OH)₂(H₂O)–PH₂ with each etchant"], "structures_ang": {"the separate cluster": ["O -1.151 -0.376 1.801", "Ga -0.416 0.372 0.276", "O -0.012 2.095 0.812", "O 1.518 -0.405 0.326", "P -1.247 -0.120 -1.848", "H -1.547 -1.241 1.620", "H 0.282 2.644 0.070", "H 1.588 -1.322 0.006", "H 1.930 -0.399 1.209", "H -0.044 0.250 -2.509", "H -0.902 -1.498 -1.764"], "the reactants' complex": ["O -0.942 -1.405 -0.462", "Ga 0.797 -1.786 0.304", "O 0.290 -2.041 2.070", "O 1.693 -0.057 0.329", "P 1.994 -3.252 -1.045", "F -0.192 1.835 -2.566", "O -0.971 0.055 3.111", "O -1.218 2.522 -0.323", "O 0.550 1.851 1.677", "O -2.430 0.315 0.788", "O -0.915 -0.597 -2.923", "O 2.158 0.972 -2.009", "H -0.941 -1.118 -1.437", "H 0.996 -2.437 2.602", "H 1.909 0.341 -0.580", "H 1.254 0.682 0.876", "H 1.286 -4.398 -0.589", "H 3.050 -3.398 -0.103", "H -1.224 -0.060 4.038", "H -0.487 -0.774 2.832", "H 2.782 1.712 -1.976", "H -1.639 3.389 -0.417", "H -0.830 2.293 -1.223", "H -0.084 2.195 1.003", "H -0.006 1.342 2.311", "H -2.094 1.159 0.403", "H -2.050 0.282 1.696", "H -1.793 -0.626 -3.331", "H -0.682 0.376 -2.838", "H 1.271 1.371 -2.259", "H -1.536 -0.745 0.040"], "saddle 1": ["O -1.427 -0.137 -0.236", "Ga 0.284 -1.073 -0.139", "O -0.156 -1.863 1.532", "O 1.579 0.229 0.555", "P 0.935 -2.710 -1.660", "F 0.551 0.309 -2.151", "O -0.787 -0.227 3.460", "O -1.167 2.135 -1.584", "O 0.527 1.841 2.321", "O -2.938 0.189 1.879", "O -0.434 -0.639 -4.408", "O 2.832 1.303 -1.524", "H -1.998 -0.058 0.593", "H 0.451 -2.589 1.736", "H 2.114 0.725 -0.130", "H 1.209 0.894 1.223", "H 1.455 -3.593 -0.674", "H 2.188 -2.110 -1.949", "H -0.702 -0.606 4.347", "H -0.481 -0.930 2.802", "H 1.990 0.997 -1.960", "H -1.816 2.252 -2.294", "H -0.441 1.578 -1.975", "H 1.180 2.267 2.896", "H 0.069 1.168 2.888", "H -3.605 -0.508 1.972", "H -2.294 0.038 2.615", "H -0.053 -0.301 -3.558", "H -0.442 -1.601 -4.299", "H 2.817 2.271 -1.580", "H -1.442 0.749 -0.702"], "intermediate 1": ["O 0.360 2.434 0.634", "Ga 0.445 -1.328 1.779", "O -0.725 0.118 1.557", "O 0.932 -1.754 -0.056", "P -0.148 -3.245 2.958", "F 2.053 -0.573 2.330", "O 2.987 1.429 0.842", "O 0.078 1.968 -1.991", "O -1.185 -2.638 -1.302", "O -2.540 1.251 -2.344", "O -2.630 -0.612 -0.301", "O 2.092 0.121 -1.426", "H -0.057 1.609 0.996", "H -1.216 0.296 2.374", "H 1.368 -1.013 -0.604", "H 2.765 0.709 1.478", "H -0.797 -2.516 3.993", "H -1.336 -3.426 2.197", "H 3.858 1.765 1.098", "H 0.159 -2.122 -0.596", "H 2.542 0.629 -0.713", "H 0.370 2.736 -2.505", "H 0.154 2.239 -1.032", "H -1.144 -2.561 -2.267", "H -1.797 -1.908 -1.000", "H -1.607 1.572 -2.257", "H -3.090 2.035 -2.193", "H -1.968 -0.306 0.367", "H -2.638 0.087 -0.998", "H 1.396 0.737 -1.756", "H 1.321 2.269 0.738"], "saddle 2": ["O 1.096 -2.891 0.481", "Ga 0.130 1.749 0.381", "O 1.015 2.859 1.576", "O -0.998 0.645 1.373", "P 1.462 0.494 -1.099", "F -0.962 2.764 -0.734", "O -2.729 -0.705 -0.246", "O 2.681 1.035 2.791", "O -2.178 1.023 -2.449", "O -1.086 -2.690 -1.211", "O 0.836 -1.065 2.479", "O -0.312 -0.894 -2.988", "H 1.046 -2.235 1.226", "H 1.559 3.518 1.119", "H -1.466 1.138 2.065", "H 0.097 -0.505 2.135", "H 2.313 -0.322 -0.333", "H 2.375 1.401 -1.670", "H -2.709 -0.143 -1.049", "H -1.041 -0.221 -2.930", "H 0.586 -0.316 -2.212", "H 2.121 1.759 2.410", "H 2.803 1.274 3.722", "H -1.772 1.744 -1.917", "H -2.772 1.456 -3.081", "H -0.325 -2.771 -0.585", "H -1.711 -2.055 -0.779", "H -2.135 -0.224 0.384", "H 1.560 -0.413 2.619", "H -0.610 -1.649 -2.388", "H 1.127 -3.758 0.911"], "intermediate 2": ["O -0.865 0.002 -2.343", "Ga -1.358 0.613 -0.662", "O -1.215 -1.230 0.122", "O -3.042 0.957 0.014", "P -1.424 3.178 -1.488", "F 0.063 1.277 0.378", "O -0.458 -1.384 2.646", "O 0.649 -2.906 -0.829", "O 1.979 -2.142 1.552", "O 1.697 -0.925 -2.316", "O 2.515 0.212 0.135", "O -0.252 1.361 3.068", "H -1.000 0.665 -3.036", "H -1.004 -1.266 1.108", "H -0.385 -0.442 2.925", "H -3.408 0.165 0.435", "H -1.634 4.133 -0.471", "H -0.260 3.723 -2.070", "H 2.283 -1.295 1.155", "H 0.460 -1.650 2.394", "H -1.099 1.774 3.297", "H 1.106 -2.304 -1.478", "H 0.418 -3.713 -1.313", "H 1.569 -2.603 0.790", "H -2.376 3.636 -2.425", "H 2.111 -0.474 -1.549", "H 0.794 -0.519 -2.383", "H 3.218 0.861 0.287", "H 1.668 0.697 0.264", "H -0.176 1.460 2.094", "H -0.573 -1.864 -0.304"], "saddle 3": ["O -0.844 -0.010 -2.329", "Ga -1.356 0.474 -0.629", "O -1.205 -1.314 0.171", "O -3.024 0.965 -0.046", "P -1.469 3.314 -1.597", "F 0.006 1.304 0.341", "O -0.409 -1.413 2.652", "O 0.644 -2.946 -0.810", "O 2.018 -2.160 1.548", "O 1.710 -0.972 -2.288", "O 2.477 0.219 0.152", "O -0.217 1.325 3.054", "H -0.998 0.694 -2.976", "H -0.971 -1.333 1.160", "H -0.340 -0.466 2.919", "H -3.453 0.221 0.404", "H -1.730 4.206 -0.530", "H -0.315 3.974 -2.085", "H 2.289 -1.304 1.146", "H 0.511 -1.678 2.400", "H -1.052 1.732 3.330", "H 1.103 -2.341 -1.456", "H 0.414 -3.752 -1.297", "H 1.604 -2.632 0.796", "H -2.388 3.879 -2.515", "H 2.114 -0.512 -1.520", "H 0.815 -0.554 -2.375", "H 3.181 0.869 0.297", "H 1.632 0.708 0.265", "H -0.182 1.451 2.082", "H -0.564 -1.950 -0.264"], "the products' complex": ["O 0.459 1.063 0.698", "Ga -0.215 -0.519 1.340", "O -1.065 -1.472 -0.092", "O -1.433 -0.274 2.691", "P 3.782 0.956 1.475", "F 1.139 -1.671 1.803", "O -3.576 1.008 1.593", "O -2.216 1.465 -2.652", "O -3.227 -0.286 -0.802", "O 2.678 -2.271 -0.378", "O 0.617 -1.554 -2.067", "O 0.417 1.194 -1.967", "H 1.391 1.178 0.970", "H -2.928 0.389 -1.462", "H -2.838 0.545 2.069", "H -1.735 -1.115 3.067", "H 4.510 0.232 0.495", "H 4.817 1.884 1.756", "H -3.443 0.222 0.019", "H -4.381 0.774 2.079", "H 0.464 1.205 -0.968", "H -1.250 1.446 -2.433", "H -2.488 2.385 -2.519", "H -1.942 -1.030 -0.403", "H 4.090 0.077 2.545", "H 2.210 -2.057 0.458", "H 3.446 -1.680 -0.393", "H 0.671 -0.577 -2.185", "H 1.429 -1.796 -1.557", "H 1.070 1.839 -2.277", "H -0.455 -1.559 -0.904"], "saddle 4": ["O -0.925 -0.134 2.757", "Ga -0.408 -0.601 1.046", "O 1.393 -1.013 0.954", "O -0.671 1.093 0.118", "P -1.721 -2.176 -0.125", "F -0.475 -2.955 -2.587", "O 0.188 0.852 -2.355", "O 0.751 2.873 1.335", "O -0.400 2.300 3.762", "O -1.322 -0.774 -3.883", "O 2.897 1.176 1.372", "O 1.729 -1.482 -1.815", "H -0.885 -0.877 3.378", "H 1.604 -1.273 0.028", "H -0.133 1.845 0.558", "H -0.378 1.050 -0.845", "H -3.010 -1.641 -0.303", "H -1.976 -3.245 0.755", "H -1.085 -2.679 -1.502", "H -0.424 0.345 -2.955", "H 0.434 1.658 -2.833", "H 0.355 2.803 2.239", "H 1.592 2.351 1.394", "H -1.248 2.736 3.931", "H -0.634 1.386 3.443", "H -2.278 -0.708 -3.741", "H -1.057 -1.630 -3.464", "H 2.371 0.336 1.249", "H 3.336 1.078 2.230", "H 1.365 -0.600 -2.036", "H 1.018 -2.095 -2.105"], "intermediate 3": ["O -0.422 1.145 -0.547", "Ga -1.634 -0.304 -0.086", "O -1.279 -1.985 -0.818", "O -3.193 0.266 0.722", "P -2.754 0.243 -2.427", "F 0.661 2.474 1.247", "O -0.541 1.358 3.234", "O 1.290 -2.153 -1.517", "O 1.857 -1.410 1.120", "O 1.756 0.517 -1.871", "O 2.814 1.144 0.642", "O -0.668 -0.760 1.639", "H -0.019 1.695 0.226", "H 0.305 -2.150 -1.343", "H -0.030 1.871 2.544", "H -3.134 0.189 1.686", "H -3.865 -0.522 -2.839", "H -3.259 1.538 -2.669", "H 2.289 -0.532 1.000", "H 0.063 1.254 3.984", "H -0.640 -0.010 2.304", "H 1.480 -2.935 -2.055", "H 1.697 -0.468 -1.861", "H 1.789 -1.776 0.210", "H -1.940 0.097 -3.569", "H 2.328 0.740 -1.103", "H 0.364 0.889 -1.131", "H 3.629 1.541 0.982", "H 2.062 1.727 0.941", "H 0.289 -1.025 1.475", "H -1.296 -2.657 -0.119"], "saddle 5": ["O 0.421 1.799 -1.014", "Ga -1.279 1.198 -0.652", "O -1.300 -0.667 -0.127", "O -2.639 2.155 0.109", "P -2.066 0.864 -2.947", "F -0.728 1.644 1.943", "O -1.437 -0.772 2.423", "O 0.855 -1.839 -1.057", "O 2.340 -1.202 1.244", "O 1.593 0.111 -2.742", "O 1.746 1.481 1.446", "O 0.803 -2.137 3.282", "H 0.999 1.788 -0.221", "H -0.505 -1.183 -0.473", "H -1.151 0.187 2.408", "H -2.329 2.283 1.025", "H -3.453 0.701 -3.099", "H -1.766 1.898 -3.849", "H 2.179 -0.232 1.323", "H -0.665 -1.279 2.776", "H 1.405 -1.860 2.541", "H 0.806 -2.724 -1.448", "H 1.154 -1.221 -1.780", "H 1.870 -1.469 0.424", "H -1.540 -0.272 -3.584", "H 1.092 0.142 -3.571", "H 1.169 0.798 -2.154", "H 2.273 2.136 1.927", "H 0.794 1.586 1.761", "H 0.719 -3.098 3.196", "H -1.363 -0.817 0.890"]}, "run_times": ["search by a learned potential (OrbMol-v2) plus a model of solvation (31 atoms): 1,159 s on 32 vCPUs (Intel Xeon).", "convergence of saddles, with the descents to their ends, by B3LYP-D4 in C-PCM water, in PySCF, 6 runs (31 atoms): 404 to 1,197 s each on 16 vCPUs (AMD EPYC, Intel Xeon).", "relaxation of the lowest candidates by B3LYP-D4 in C-PCM water, in PySCF, 5 runs (31 atoms): 483 to 777 s each on 16 vCPUs (AMD EPYC).", "search by a learned potential (OrbMol-v2) plus a model of solvation, 5 runs (11 to 31 atoms): 83 to 1,561 s each on 16 vCPUs (AMD EPYC, Intel Xeon).", "vibrations by B3LYP-D4 in C-PCM water, in PySCF, 10 runs (31 atoms): 697 to 1,133 s each on 32 vCPUs (AMD EPYC, Intel Xeon).", "def2-TZVPD single points in PySCF, in four functionals in SMD water, and in ωB97M-V also in C-PCM and a vacuum, 11 runs (31 atoms): 638 to 1,156 s each on 8 vCPUs (AMD EPYC, Intel Xeon).", "relaxation of the lowest candidates by B3LYP-D4 in C-PCM water, in PySCF, 9 runs (2 to 20 atoms): 12 to 297 s each on 4 vCPUs (AMD EPYC, Intel Xeon).", "vibrations by B3LYP-D4 in C-PCM water, in PySCF, 4 runs (2 to 11 atoms): 7 to 197 s each on 4 vCPUs (AMD EPYC).", "vibrations by B3LYP-D4 in C-PCM water, in PySCF (20 atoms): 299 s on 16 vCPUs (Intel Xeon).", "search by a learned potential (OrbMol-v2) plus a model of solvation, 3 runs (2 to 9 atoms): 11 to 130 s each on 4 vCPUs (AMD EPYC).", "def2-TZVPD single points in PySCF, in four functionals in SMD water, and in ωB97M-V also in C-PCM and a vacuum, 5 runs (2 to 20 atoms): 11 to 288 s each on 4 vCPUs (AMD EPYC, Intel Xeon)."]}